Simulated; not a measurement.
{"formula": "Ba2TbOsO6", "space_group": "Fm-3m", "property": "effective masses", "method": {"name": "r²SCAN without spin–orbit coupling or phonons, as the bare bands' conductivity masses, averaged over each edge's carriers at 300 K", "program": "Our DFT code and BoltzTraP2 26.3.1", "known_error": "We have no test on magnets, whose masses depend strongly on the functional."}, "notes": ["The distance to the next band is the least at one k-point, among the states within 0.1 eV of the edge.", "The masses are averaged over magnetic domains.", "Spin–orbit coupling on its heavy atoms can change the masses markedly.", "Real 4f levels, which are left out, can lie within the gap, and then take the place of a band edge.", "The moments are held in their order, which a real crystal may have lost at 300 K. Another order, even of nearly the same energy, can halve or double a heavy mass.", "The remaining notes are on the crystal's structure and ground state.", "Tb is calculated as trivalent, with its 4f electrons held in the core, so their moment and levels are left out. Its PAW file is pslibrary's, regenerated with an added f projector that was set by agreement with VASP.", "Tb's filled 4f level can really lie above the anions' bands, and narrow the gap greatly.", "The ground state's values with spin–orbit coupling are our DFT code's without it, plus the changes that VASP finds in r²SCAN, since our DFT code can't add it with our PAW files that hold 4f electrons in the core.", "The magnetic orders were compared without spin–orbit coupling, which is strong on Os, and can change which is lowest.", "r²SCAN can choose the wrong magnetic order, or give one to a crystal that really has none."], "caution": "Some of these results are doubtful; see the notes after them.", "values": {"electron_mass_mₑ": 0.75, "electron_density_of_states_mass_mₑ": 1.5, "effective_density_of_conduction_states_at_300_K_per_cm3": 4.5e+19, "distance_to_the_next_conduction_band_of_its_spin_eV": 0.63, "hole_mass_mₑ": 2.1, "hole_density_of_states_mass_mₑ": 3.2, "effective_density_of_valence_states_at_300_K_per_cm3": 1.5e+20, "distance_to_the_next_valence_band_of_its_spin_eV": 0.33}, "structure": {"cell": {"a": 8.395}, "sites": [["Ba", "8c", 0.25, 0.25, 0.25], ["Tb", "4a", 0, 0, 0], ["Os", "4b", 0.5, 0.5, 0.5], ["O", "24e", 0.266, 0, 0]], "relaxed_in": "r²SCAN", "starting_structure": "a calculated one from the Open Quantum Materials Database"}, "ground_state": {"method": "r²SCAN", "program": "our DFT code", "energy_above_hull_meV_per_atom": 0, "magnetic_order_without_4f_moments": "antiferromagnetic"}, "notes_on_the_results": {"notes": ["The gap of these bands, 0.71 eV, is well under HSE06's, 1.88, so their edges may be other states than the real ones, or have other shapes.", "The magnetic cell is twice as large as the crystal's primitive cell. That folds the bands, so the next band can be the same one, brought from another wavevector.", "The remaining notes are on the crystal's structure and ground state.", "Without a U, the gap in r²SCAN of a compound with moments on an open d shell can be several times too narrow."]}, "run_times": {"this_property": ["Our DFT code, r²SCAN single point with band energies, 5 runs (20 atoms, 150 k-points, spin-polarised): from 20 s (bands at 30 k-points) to 84 s (bands at 130 k-points) on 16 vCPUs (Intel Xeon), summing to 4.7 min.", "BoltzTraP2, band interpolation and Boltzmann transport (20 atoms, 8 bands, 327 irreducible k-points): 5 s on 4 vCPUs (Intel Xeon).", "Together these used 75 vCPU-minutes."]}}